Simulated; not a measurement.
{"material": "amorphous Mg₀.₆Ti₀.₄O₁.₄ on GaN", "family": "amorphous insulators on GaN and silicon carbide", "design": {"channel": "GaN", "host": "Mg", "guest": "Ti", "share": 0.4, "nitrogen": 0}, "what": "one periodic stack of amorphous Mg₀.₆Ti₀.₄O₁.₄ and GaN(0001), with two interfaces", "formula": "Ga120Mg30Ti20H18N120O79", "method": "Quenched from the melt with the learned potential PET-MAD, and partly relaxed in r²SCAN with the channel's inner planes held. The barriers use this stack's line-up, HSE06 edges for the channel, and dielectric-dependent PBE0 edges for the vibrating glass. The channel is two mirrored halves, whose backs are capped with hydrogen and face each other across a gap.", "check_against_measurements": {"summary": "Barriers for holes were compared with 18 photoemission values from three groups, mostly of simple oxides on GaN. A change of insulator within one group's values was 0.63 eV off, against 1.03 eV for predicting no change, but among the metal oxides alone it was hardly better than predicting no change. Barriers for electrons failed the same check (1.6 eV off, no better than no change), and oxynitrides, the interface's own dipole and the other properties are unchecked.", "properties": {"barrier for holes": {"bar": "missed, with an error in a change of 0.63 eV, where 0.5 was allowed and predicting no change gives 1.03", "least_change_taken_as_resolved": "0.65 eV"}}, "failed": {"barrier for electrons": "an error in a change of 1.63 eV, against a bar of 0.50 and 1.60 for predicting no change"}}, "known_limit": "Against 12 measured cases on GaN and SiC, ten of this method's conduction edges were within about 0.8 eV, as often high as low. MgO's was about 3 eV too low, and that of an oxide of Al and Ti 1.5 eV too high. So a change in the barrier for electrons between insulators was no better than predicting none.", "caveats": ["By our own rule, a cell is partly crystallised if its cations' strongest Bragg peak is over half a perfect crystal's. Glassy ones have 0.15 to 0.4 of it, and some lie between.", "The hybrid's gaps of these glasses can miss those of real films by about 2 eV either way. Silica's is 9.9 eV against a measured 8.9 (Afanas'ev and Stesmans, 2000), and MgO's barriers on GaN are 2.3 eV for holes and 0.1 for electrons, against a measured 1.2 and 2.8 (Supardan and colleagues, 2019)."], "why_null": "On GaN, this method put the conduction edge about 3 eV too low for MgO, and 1.5 eV too high for an oxide of Al and Ti, so it gives no barrier for electrons for insulators like those.", "against_photoemission": "This very pair wasn't compared. In the check's MgO on GaN, the insulator's conduction edge over the channel's valence edge is 2.91 eV below one group's measured value, and the barrier for holes is 1.12 eV above one group's measured value. This design may miss by another amount.", "quench_ps": 13.8, "partly_crystallised": false, "strongest_bragg_peak_of_the_cations": 0.384, "barriers_ev": {"electrons": null, "holes": 0.625}, "r2scan_gap_at_one_k_point_ev": 2.076, "largest_force_left_ev_angstrom": 0.062, "structure_from_learned_potential": {"lattice_angstrom": [[9.567, 5.524, 0.0], [-9.567, 5.524, 0.0], [0.0, 0.0, 45.827]], "sites_fractional": [["Ga", 0.9992, 0.4979, 0.6127], ["Ga", 0.1665, 0.8327, 0.6135], ["Ga", 0.9973, 0.9993, 0.6112], ["Ga", 0.1621, 0.3297, 0.6126], ["Ga", 0.3336, 0.6671, 0.6122], ["Ga", 0.3303, 0.1652, 0.6113], ["Ga", 0.5004, 0.4996, 0.6115], ["Ga", 0.6665, 0.8316, 0.6101], ["Ga", 0.5008, 0.9994, 0.6119], ["Ga", 0.666, 0.3321, 0.6145], ["Ga", 0.8321, 0.6659, 0.6128], ["Ga", 0.8324, 0.1656, 0.6125], ["N", 0.1654, 0.6653, 0.5987], ["N", 0.333, 0.9989, 0.5985], ["N", 0.1647, 0.1656, 0.5976], ["N", 0.3312, 0.4978, 0.5993], ["N", 0.4997, 0.8325, 0.5976], ["N", 0.4998, 0.3319, 0.5987], ["N", 0.6667, 0.6648, 0.5974], ["N", 0.8316, 0.0, 0.5975], ["N", 0.6665, 0.1675, 0.5986], ["N", 0.8322, 0.4988, 0.5992], ["N", 0.9992, 0.8319, 0.5986], ["N", 0.9979, 0.3323, 0.5981], ["Ga", 0.1663, 0.6666, 0.556], ["Ga", 0.3331, 0.9995, 0.5558], ["Ga", 0.1665, 0.1667, 0.5553], ["Ga", 0.3329, 0.4996, 0.556], ["Ga", 0.4998, 0.8334, 0.5553], ["Ga", 0.5006, 0.333, 0.5559], ["Ga", 0.6672, 0.6664, 0.5551], ["Ga", 0.8334, 0.0005, 0.5552], ["Ga", 0.6668, 0.1672, 0.556], ["Ga", 0.833, 0.4996, 0.5562], ["Ga", 0.0, 0.8329, 0.5559], ["Ga", 0.9996, 0.3332, 0.5557], ["N", 0.0, 0.5, 0.5416], ["N", 0.1667, 0.8333, 0.5416], ["N", 0.0, 0.0, 0.5416], ["N", 0.1667, 0.3333, 0.5416], ["N", 0.3333, 0.6667, 0.5416], ["N", 0.3333, 0.1667, 0.5416], ["N", 0.5, 0.5, 0.5416], ["N", 0.6667, 0.8333, 0.5416], ["N", 0.5, 0.0, 0.5416], ["N", 0.6667, 0.3333, 0.5416], ["N", 0.8333, 0.6667, 0.5416], ["N", 0.8333, 0.1667, 0.5416], ["Ga", 0.0, 0.5, 0.4989], ["Ga", 0.1667, 0.8333, 0.4989], ["Ga", 0.0, 0.0, 0.4989], ["Ga", 0.1667, 0.3333, 0.4989], ["Ga", 0.3333, 0.6667, 0.4989], ["Ga", 0.3333, 0.1667, 0.4989], ["Ga", 0.5, 0.5, 0.4989], ["Ga", 0.6667, 0.8333, 0.4989], ["Ga", 0.5, 0.0, 0.4989], ["Ga", 0.6667, 0.3333, 0.4989], ["Ga", 0.8333, 0.6667, 0.4989], ["Ga", 0.8333, 0.1667, 0.4989], ["N", 0.1667, 0.6667, 0.4849], ["N", 0.3333, 1.0, 0.4849], ["N", 0.1667, 0.1667, 0.4849], ["N", 0.3333, 0.5, 0.4849], ["N", 0.5, 0.8333, 0.4849], ["N", 0.5, 0.3333, 0.4849], ["N", 0.6667, 0.6667, 0.4849], ["N", 0.8333, 1.0, 0.4849], ["N", 0.6667, 0.1667, 0.4849], ["N", 0.8333, 0.5, 0.4849], ["N", 0.0, 0.8333, 0.4849], ["N", 1.0, 0.3333, 0.4849], ["Ga", 0.1667, 0.6667, 0.4422], ["Ga", 0.3333, 1.0, 0.4422], ["Ga", 0.1667, 0.1667, 0.4422], ["Ga", 0.3333, 0.5, 0.4422], ["Ga", 0.5, 0.8333, 0.4422], ["Ga", 0.5, 0.3333, 0.4422], ["Ga", 0.6667, 0.6667, 0.4422], ["Ga", 0.8333, 1.0, 0.4422], ["Ga", 0.6667, 0.1667, 0.4422], ["Ga", 0.8333, 0.5, 0.4422], ["Ga", 0.0, 0.8333, 0.4422], ["Ga", 1.0, 0.3333, 0.4422], ["N", 0.0, 0.5, 0.4283], ["N", 0.1667, 0.8333, 0.4283], ["N", 0.0, 0.0, 0.4283], ["N", 0.1667, 0.3333, 0.4283], ["N", 0.3333, 0.6667, 0.4283], ["N", 0.3333, 0.1667, 0.4283], ["N", 0.5, 0.5, 0.4283], ["N", 0.6667, 0.8333, 0.4283], ["N", 0.5, 0.0, 0.4283], ["N", 0.6667, 0.3333, 0.4283], ["N", 0.8333, 0.6667, 0.4283], ["N", 0.8333, 0.1667, 0.4283], ["Ga", 0.0, 0.5, 0.3856], ["Ga", 0.1667, 0.8333, 0.3856], ["Ga", 0.0, 0.0, 0.3856], ["Ga", 0.1667, 0.3333, 0.3856], ["Ga", 0.3333, 0.6667, 0.3856], ["Ga", 0.3333, 0.1667, 0.3856], ["Ga", 0.5, 0.5, 0.3856], ["Ga", 0.6667, 0.8333, 0.3856], ["Ga", 0.5, 0.0, 0.3856], ["Ga", 0.6667, 0.3333, 0.3856], ["Ga", 0.8333, 0.6667, 0.3856], ["Ga", 0.8333, 0.1667, 0.3856], ["N", 0.1667, 0.6667, 0.3716], ["N", 0.3333, 1.0, 0.3716], ["N", 0.1667, 0.1667, 0.3716], ["N", 0.3333, 0.5, 0.3716], ["N", 0.5, 0.8333, 0.3716], ["N", 0.5, 0.3333, 0.3716], ["N", 0.6667, 0.6667, 0.3716], ["N", 0.8333, 1.0, 0.3716], ["N", 0.6667, 0.1667, 0.3716], ["N", 0.8333, 0.5, 0.3716], ["N", 0.0, 0.8333, 0.3716], ["N", 1.0, 0.3333, 0.3716], ["H", 0.3333, 1.0, 0.3493], ["H", 0.1667, 0.1667, 0.3493], ["H", 0.3333, 0.5, 0.3493], ["H", 0.5, 0.8333, 0.3493], ["H", 0.6667, 0.6667, 0.3493], ["H", 0.6667, 0.1667, 0.3493], ["H", 0.8333, 0.5, 0.3493], ["H", 0.0, 0.8333, 0.3493], ["H", 1.0, 0.3333, 0.3493], ["Ga", 0.0025, 0.5032, 0.0009], ["Ga", 0.1663, 0.8333, 0.9997], ["Ga", 0.0012, 0.9997, 0.998], ["Ga", 0.168, 0.3357, 0.0021], ["Ga", 0.3336, 0.6682, 0.0005], ["Ga", 0.3305, 0.1632, 0.9993], ["Ga", 0.5028, 0.5017, 0.9999], ["Ga", 0.6695, 0.8321, 0.0001], ["Ga", 0.502, 0.0005, 0.0034], ["Ga", 0.6708, 0.3357, 0.0005], ["Ga", 0.8326, 0.6632, 0.001], ["Ga", 0.8358, 0.1677, 0.0003], ["N", 0.1682, 0.6697, 0.0146], ["N", 0.3326, 0.9991, 0.0143], ["N", 0.1661, 0.1661, 0.0135], ["N", 0.3355, 0.5016, 0.0143], ["N", 0.5031, 0.833, 0.0142], ["N", 0.499, 0.3309, 0.0125], ["N", 0.6682, 0.6666, 0.0147], ["N", 0.836, 0.9998, 0.0135], ["N", 0.669, 0.1682, 0.0147], ["N", 0.8354, 0.4999, 0.0151], ["N", 0.0003, 0.8341, 0.0133], ["N", 0.0014, 0.3355, 0.0145], ["Ga", 0.1669, 0.6673, 0.0569], ["Ga", 0.3325, 0.9997, 0.057], ["Ga", 0.1662, 0.1659, 0.0565], ["Ga", 0.334, 0.5005, 0.0568], ["Ga", 0.5006, 0.8327, 0.057], ["Ga", 0.4998, 0.3329, 0.0561], ["Ga", 0.6669, 0.6667, 0.0569], ["Ga", 0.8341, 0.9999, 0.0563], ["Ga", 0.6677, 0.1676, 0.0571], ["Ga", 0.8338, 0.5001, 0.0572], ["Ga", 0.0001, 0.8338, 0.0563], ["Ga", 0.9999, 0.3337, 0.057], ["N", 0.0, 0.5, 0.0706], ["N", 0.1667, 0.8333, 0.0706], ["N", 0.0, 0.0, 0.0706], ["N", 0.1667, 0.3333, 0.0706], ["N", 0.3333, 0.6667, 0.0706], ["N", 0.3333, 0.1667, 0.0706], ["N", 0.5, 0.5, 0.0706], ["N", 0.6667, 0.8333, 0.0706], ["N", 0.5, 0.0, 0.0706], ["N", 0.6667, 0.3333, 0.0706], ["N", 0.8333, 0.6667, 0.0706], ["N", 0.8333, 0.1667, 0.0706], ["Ga", 0.0, 0.5, 0.1133], ["Ga", 0.1667, 0.8333, 0.1133], ["Ga", 0.0, 0.0, 0.1133], ["Ga", 0.1667, 0.3333, 0.1133], ["Ga", 0.3333, 0.6667, 0.1133], ["Ga", 0.3333, 0.1667, 0.1133], ["Ga", 0.5, 0.5, 0.1133], ["Ga", 0.6667, 0.8333, 0.1133], ["Ga", 0.5, 0.0, 0.1133], ["Ga", 0.6667, 0.3333, 0.1133], ["Ga", 0.8333, 0.6667, 0.1133], ["Ga", 0.8333, 0.1667, 0.1133], ["N", 0.1667, 0.6667, 0.1273], ["N", 0.3333, 1.0, 0.1273], ["N", 0.1667, 0.1667, 0.1273], ["N", 0.3333, 0.5, 0.1273], ["N", 0.5, 0.8333, 0.1273], ["N", 0.5, 0.3333, 0.1273], ["N", 0.6667, 0.6667, 0.1273], ["N", 0.8333, 1.0, 0.1273], ["N", 0.6667, 0.1667, 0.1273], ["N", 0.8333, 0.5, 0.1273], ["N", 0.0, 0.8333, 0.1273], ["N", 1.0, 0.3333, 0.1273], ["Ga", 0.1667, 0.6667, 0.17], ["Ga", 0.3333, 1.0, 0.17], ["Ga", 0.1667, 0.1667, 0.17], ["Ga", 0.3333, 0.5, 0.17], ["Ga", 0.5, 0.8333, 0.17], ["Ga", 0.5, 0.3333, 0.17], ["Ga", 0.6667, 0.6667, 0.17], ["Ga", 0.8333, 1.0, 0.17], ["Ga", 0.6667, 0.1667, 0.17], ["Ga", 0.8333, 0.5, 0.17], ["Ga", 0.0, 0.8333, 0.17], ["Ga", 1.0, 0.3333, 0.17], ["N", 0.0, 0.5, 0.184], ["N", 0.1667, 0.8333, 0.184], ["N", 0.0, 0.0, 0.184], ["N", 0.1667, 0.3333, 0.184], ["N", 0.3333, 0.6667, 0.184], ["N", 0.3333, 0.1667, 0.184], ["N", 0.5, 0.5, 0.184], ["N", 0.6667, 0.8333, 0.184], ["N", 0.5, 0.0, 0.184], ["N", 0.6667, 0.3333, 0.184], ["N", 0.8333, 0.6667, 0.184], ["N", 0.8333, 0.1667, 0.184], ["Ga", 0.0, 0.5, 0.2267], ["Ga", 0.1667, 0.8333, 0.2267], ["Ga", 0.0, 0.0, 0.2267], ["Ga", 0.1667, 0.3333, 0.2267], ["Ga", 0.3333, 0.6667, 0.2267], ["Ga", 0.3333, 0.1667, 0.2267], ["Ga", 0.5, 0.5, 0.2267], ["Ga", 0.6667, 0.8333, 0.2267], ["Ga", 0.5, 0.0, 0.2267], ["Ga", 0.6667, 0.3333, 0.2267], ["Ga", 0.8333, 0.6667, 0.2267], ["Ga", 0.8333, 0.1667, 0.2267], ["N", 0.1667, 0.6667, 0.2407], ["N", 0.3333, 1.0, 0.2407], ["N", 0.1667, 0.1667, 0.2407], ["N", 0.3333, 0.5, 0.2407], ["N", 0.5, 0.8333, 0.2407], ["N", 0.5, 0.3333, 0.2407], ["N", 0.6667, 0.6667, 0.2407], ["N", 0.8333, 1.0, 0.2407], ["N", 0.6667, 0.1667, 0.2407], ["N", 0.8333, 0.5, 0.2407], ["N", 0.0, 0.8333, 0.2407], ["N", 1.0, 0.3333, 0.2407], ["H", 0.3333, 1.0, 0.2629], ["H", 0.1667, 0.1667, 0.2629], ["H", 0.3333, 0.5, 0.2629], ["H", 0.5, 0.8333, 0.2629], ["H", 0.6667, 0.6667, 0.2629], ["H", 0.6667, 0.1667, 0.2629], ["H", 0.8333, 0.5, 0.2629], ["H", 0.0, 0.8333, 0.2629], ["H", 1.0, 0.3333, 0.2629], ["Mg", 0.6578, 0.82, 0.7276], ["O", 0.6901, 0.3966, 0.7585], ["O", 0.7204, 0.8835, 0.8016], ["Mg", 0.7728, 0.6389, 0.8799], ["O", 0.2408, 0.8296, 0.7487], ["O", 0.6893, 0.6727, 0.7512], ["O", 0.8291, 0.5192, 0.859], ["O", 0.504, 0.9962, 0.6525], ["O", 0.9956, 0.5478, 0.7549], ["Ti", 0.6566, 0.6595, 0.6735], ["O", 0.5468, 0.4085, 0.8638], ["O", 0.8567, 0.3564, 0.9143], ["Ti", 0.7088, 0.0041, 0.7747], ["Mg", 0.8414, 0.3621, 0.7438], ["Ti", 0.6287, 0.4966, 0.7407], ["Mg", 0.8167, 0.1828, 0.8879], ["O", 0.4849, 0.8424, 0.86], ["O", 0.8255, 0.6662, 0.6538], ["O", 0.8502, 0.3339, 0.6995], ["Mg", 0.8339, 0.5001, 0.6775], ["Mg", 0.5126, 0.019, 0.882], ["Ti", 0.0538, 0.7121, 0.7407], ["Ti", 0.1722, 0.1736, 0.6758], ["O", 0.0057, 0.9999, 0.9566], ["O", 0.0077, 0.1785, 0.9164], ["O", 0.7032, 0.3465, 0.9606], ["Ti", 0.835, 0.0043, 0.6761], ["O", 0.335, 0.8415, 0.9186], ["O", 0.3191, 0.1667, 0.6519], ["O", 0.8277, 0.6489, 0.9608], ["O", 0.5447, 0.8884, 0.7525], ["O", 0.4118, 0.1034, 0.7639], ["O", 0.1657, 0.834, 0.6536], ["Mg", 0.3602, 0.6658, 0.8835], ["O", 0.5941, 0.0438, 0.8032], ["O", 0.9899, 0.1501, 0.6967], ["O", 0.714, 0.172, 0.7576], ["Ti", 0.1727, 0.6713, 0.9344], ["O", 0.4706, 0.1371, 0.9156], ["Mg", 0.3362, 0.5056, 0.7111], ["O", 0.8297, 0.1584, 0.6531], ["O", 0.2942, 0.1232, 0.9589], ["O", 0.5277, 0.5116, 0.6519], ["O", 0.3278, 0.6736, 0.9605], ["O", 0.9858, 0.9985, 0.6514], ["O", 0.8048, 0.0847, 0.852], ["O", 0.1951, 0.6646, 0.8591], ["Mg", 0.4947, 0.3287, 0.9044], ["O", 0.4707, 0.1481, 0.7021], ["Ti", 0.5153, 0.5402, 0.8446], ["Mg", 0.3265, 0.0007, 0.6748], ["O", 0.5222, 0.5485, 0.8049], ["Mg", 0.3512, 0.7519, 0.7693], ["O", 0.133, 0.3028, 0.6524], ["Ti", 0.3572, 0.0052, 0.941], ["O", 0.1696, 0.3397, 0.9608], ["O", 0.19, 0.5405, 0.914], ["O", 0.659, 0.508, 0.6996], ["Ti", 0.8747, 0.2304, 0.8261], ["O", 0.5014, 0.0083, 0.9624], ["O", 0.3132, 0.3109, 0.6978], ["O", 0.505, 0.6711, 0.9155], ["Ti", 0.0056, 0.3467, 0.6791], ["Ti", 0.8271, 0.4895, 0.9349], ["O", 0.2272, 0.382, 0.7982], ["O", 0.2718, 0.9011, 0.8053], ["Mg", 0.0031, 0.5277, 0.8732], ["O", 0.6657, 0.7026, 0.8561], ["O", 0.6682, 0.822, 0.6508], ["Ti", 0.158, 0.195, 0.9369], ["Mg", 0.8221, 0.8178, 0.7772], ["Ti", 0.2075, 0.9767, 0.7775], ["Mg", 0.3355, 0.0869, 0.8298], ["Mg", 0.9984, 0.8336, 0.6748], ["O", 0.6747, 0.8316, 0.9591], ["O", 0.67, 0.0252, 0.9137], ["O", 0.3109, 0.3094, 0.9168], ["O", 0.3257, 0.6874, 0.8091], ["O", 0.1513, 0.4805, 0.6975], ["O", 0.3555, 0.5225, 0.8576], ["Ti", 0.4879, 0.8345, 0.6747], ["Mg", 0.5156, 0.846, 0.9369], ["O", 0.5171, 0.2474, 0.8181], ["O", 0.4372, 0.3982, 0.7494], ["O", 0.0094, 0.3758, 0.8476], ["O", 0.1449, 0.0157, 0.6967], ["O", 0.8148, 0.7891, 0.9139], ["Ti", 0.596, 0.1923, 0.787], ["Mg", 0.4552, 0.9949, 0.7324], ["O", 0.0074, 0.68, 0.7007], ["O", 0.0005, 0.4908, 0.6536], ["O", 0.8272, 0.9655, 0.7501], ["O", 0.5108, 0.5267, 0.9603], ["Mg", 0.2052, 0.5051, 0.8302], ["O", 0.1765, 0.0685, 0.8078], ["Mg", 0.1093, 0.1834, 0.7884], ["O", 0.1674, 0.1148, 0.7537], ["Mg", 0.8339, 0.0061, 0.9362], ["O", 0.0021, 0.6507, 0.9156], ["O", 0.6835, 0.509, 0.9159], ["O", 0.3467, 0.9745, 0.8592], ["Mg", 0.0022, 0.0064, 0.729], ["O", 0.6635, 0.2197, 0.8702], ["O", 0.8251, 0.8471, 0.6962], ["Mg", 0.1678, 0.6696, 0.6762], ["Mg", 0.3404, 0.5079, 0.9384], ["Ti", 0.3823, 0.4886, 0.7778], ["O", 0.5241, 0.6824, 0.6969], ["Ti", 0.6757, 0.3478, 0.8454], ["Mg", 0.9783, 0.8103, 0.9395], ["O", 0.0076, 0.8348, 0.7626], ["O", 0.665, 0.3298, 0.6548], ["O", 0.7689, 0.3139, 0.8135], ["O", 0.3504, 0.5881, 0.7508], ["Mg", 0.6656, 0.1683, 0.6778], ["Mg", 0.6769, 0.1725, 0.9404], ["Mg", 0.6687, 0.8828, 0.8424], ["Ti", 0.6524, 0.6693, 0.9348], ["Mg", 0.002, 0.3428, 0.9395], ["O", 0.3646, 0.8455, 0.6977], ["Mg", 0.4975, 0.3239, 0.6756], ["Mg", 0.3476, 0.1993, 0.7324], ["O", 0.1665, 0.8368, 0.9583], ["Ti", 0.3233, 0.8151, 0.8376], ["O", 0.3443, 0.6921, 0.6522], ["O", 0.9257, 0.1724, 0.7946], ["O", 0.6672, 0.978, 0.6943], ["O", 0.8403, 0.1712, 0.9606], ["O", 0.0137, 0.5159, 0.9603]]}, "structure_after_r2scan": {"lattice_angstrom": [[9.567, 5.524, 0.0], [-9.567, 5.524, 0.0], [0.0, 0.0, 45.827]], "sites_fractional": [["Ga", 0.9998, 0.4983, 0.6127], ["Ga", 0.1669, 0.8331, 0.6134], ["Ga", 0.9979, 0.9999, 0.6111], ["Ga", 0.1627, 0.3303, 0.6124], ["Ga", 0.3343, 0.6678, 0.6122], ["Ga", 0.331, 0.1659, 0.6112], ["Ga", 0.5011, 0.5002, 0.6113], ["Ga", 0.6675, 0.8323, 0.6101], ["Ga", 0.5016, 1.0, 0.6119], ["Ga", 0.6667, 0.3327, 0.6143], ["Ga", 0.8329, 0.6666, 0.6127], ["Ga", 0.8331, 0.1663, 0.6124], ["N", 0.166, 0.6658, 0.5987], ["N", 0.3337, 0.9995, 0.5985], ["N", 0.1653, 0.1662, 0.5976], ["N", 0.3319, 0.4985, 0.5992], ["N", 0.5005, 0.8332, 0.5976], ["N", 0.5004, 0.3325, 0.5986], ["N", 0.6676, 0.6656, 0.5974], ["N", 0.8323, 0.0007, 0.5974], ["N", 0.6672, 0.168, 0.5986], ["N", 0.833, 0.4996, 0.5993], ["N", 0.9999, 0.8326, 0.5986], ["N", 0.9986, 0.3329, 0.5981], ["Ga", 0.1663, 0.6666, 0.5561], ["Ga", 0.3332, 0.9996, 0.5559], ["Ga", 0.1665, 0.1668, 0.5554], ["Ga", 0.3329, 0.4997, 0.556], ["Ga", 0.4999, 0.8335, 0.5554], ["Ga", 0.5007, 0.3331, 0.5559], ["Ga", 0.6673, 0.6665, 0.5552], ["Ga", 0.8334, 0.0006, 0.5553], ["Ga", 0.6669, 0.1672, 0.5561], ["Ga", 0.8331, 0.4998, 0.5564], ["Ga", 0.0001, 0.8329, 0.556], ["Ga", 0.9997, 0.3333, 0.5558], ["N", 0.0, 0.5, 0.5416], ["N", 0.1667, 0.8333, 0.5416], ["N", 0.0, 0.0, 0.5416], ["N", 0.1667, 0.3333, 0.5416], ["N", 0.3333, 0.6667, 0.5416], ["N", 0.3333, 0.1667, 0.5416], ["N", 0.5, 0.5, 0.5416], ["N", 0.6667, 0.8333, 0.5416], ["N", 0.5, 0.0, 0.5416], ["N", 0.6667, 0.3333, 0.5416], ["N", 0.8333, 0.6667, 0.5416], ["N", 0.8333, 0.1667, 0.5416], ["Ga", 0.0, 0.5, 0.4989], ["Ga", 0.1667, 0.8333, 0.4989], ["Ga", 0.0, 0.0, 0.4989], ["Ga", 0.1667, 0.3333, 0.4989], ["Ga", 0.3333, 0.6667, 0.4989], ["Ga", 0.3333, 0.1667, 0.4989], ["Ga", 0.5, 0.5, 0.4989], ["Ga", 0.6667, 0.8333, 0.4989], ["Ga", 0.5, 0.0, 0.4989], ["Ga", 0.6667, 0.3333, 0.4989], ["Ga", 0.8333, 0.6667, 0.4989], ["Ga", 0.8333, 0.1667, 0.4989], ["N", 0.1667, 0.6667, 0.4849], ["N", 0.3333, 1.0, 0.4849], ["N", 0.1667, 0.1667, 0.4849], ["N", 0.3333, 0.5, 0.4849], ["N", 0.5, 0.8333, 0.4849], ["N", 0.5, 0.3333, 0.4849], ["N", 0.6667, 0.6667, 0.4849], ["N", 0.8333, 1.0, 0.4849], ["N", 0.6667, 0.1667, 0.4849], ["N", 0.8333, 0.5, 0.4849], ["N", 0.0, 0.8333, 0.4849], ["N", 1.0, 0.3333, 0.4849], ["Ga", 0.1667, 0.6667, 0.4422], ["Ga", 0.3333, 1.0, 0.4422], ["Ga", 0.1667, 0.1667, 0.4422], ["Ga", 0.3333, 0.5, 0.4422], ["Ga", 0.5, 0.8333, 0.4422], ["Ga", 0.5, 0.3333, 0.4422], ["Ga", 0.6667, 0.6667, 0.4422], ["Ga", 0.8333, 1.0, 0.4422], ["Ga", 0.6667, 0.1667, 0.4422], ["Ga", 0.8333, 0.5, 0.4422], ["Ga", 0.0, 0.8333, 0.4422], ["Ga", 1.0, 0.3333, 0.4422], ["N", 0.0, 0.5, 0.4283], ["N", 0.1667, 0.8333, 0.4283], ["N", 0.0, 0.0, 0.4283], ["N", 0.1667, 0.3333, 0.4283], ["N", 0.3333, 0.6667, 0.4283], ["N", 0.3333, 0.1667, 0.4283], ["N", 0.5, 0.5, 0.4283], ["N", 0.6667, 0.8333, 0.4283], ["N", 0.5, 0.0, 0.4283], ["N", 0.6667, 0.3333, 0.4283], ["N", 0.8333, 0.6667, 0.4283], ["N", 0.8333, 0.1667, 0.4283], ["Ga", 0.0, 0.5, 0.3856], ["Ga", 0.1667, 0.8333, 0.3856], ["Ga", 0.0, 0.0, 0.3856], ["Ga", 0.1667, 0.3333, 0.3856], ["Ga", 0.3333, 0.6667, 0.3856], ["Ga", 0.3333, 0.1667, 0.3856], ["Ga", 0.5, 0.5, 0.3856], ["Ga", 0.6667, 0.8333, 0.3856], ["Ga", 0.5, 0.0, 0.3856], ["Ga", 0.6667, 0.3333, 0.3856], ["Ga", 0.8333, 0.6667, 0.3856], ["Ga", 0.8333, 0.1667, 0.3856], ["N", 0.1667, 0.6667, 0.3716], ["N", 0.3333, 1.0, 0.3716], ["N", 0.1667, 0.1667, 0.3716], ["N", 0.3333, 0.5, 0.3716], ["N", 0.5, 0.8333, 0.3716], ["N", 0.5, 0.3333, 0.3716], ["N", 0.6667, 0.6667, 0.3716], ["N", 0.8333, 1.0, 0.3716], ["N", 0.6667, 0.1667, 0.3716], ["N", 0.8333, 0.5, 0.3716], ["N", 0.0, 0.8333, 0.3716], ["N", 1.0, 0.3333, 0.3716], ["H", 0.3333, 1.0, 0.3493], ["H", 0.1667, 0.1667, 0.3493], ["H", 0.3333, 0.5, 0.3493], ["H", 0.5, 0.8333, 0.3493], ["H", 0.6667, 0.6667, 0.3493], ["H", 0.6667, 0.1667, 0.3493], ["H", 0.8333, 0.5, 0.3493], ["H", 0.0, 0.8333, 0.3493], ["H", 1.0, 0.3333, 0.3493], ["Ga", 0.0016, 0.5032, 0.0005], ["Ga", 0.1655, 0.8333, 0.9995], ["Ga", 0.0007, 0.0001, 0.9978], ["Ga", 0.1672, 0.3355, 0.0018], ["Ga", 0.3328, 0.6683, 0.0001], ["Ga", 0.3294, 0.163, 0.9989], ["Ga", 0.5019, 0.5019, 0.9995], ["Ga", 0.6688, 0.8323, 0.9998], ["Ga", 0.501, 0.0007, 0.0031], ["Ga", 0.6701, 0.3358, 0.0002], ["Ga", 0.8319, 0.6631, 0.0008], ["Ga", 0.8347, 0.1676, 0.0001], ["N", 0.1674, 0.6696, 0.0144], ["N", 0.3318, 0.9992, 0.0142], ["N", 0.1656, 0.1664, 0.0135], ["N", 0.3347, 0.5018, 0.0141], ["N", 0.5024, 0.8333, 0.0141], ["N", 0.4984, 0.3312, 0.0124], ["N", 0.6676, 0.6668, 0.0145], ["N", 0.8354, 0.9998, 0.0134], ["N", 0.6681, 0.1683, 0.0146], ["N", 0.8348, 0.4998, 0.015], ["N", 0.9997, 0.8343, 0.0132], ["N", 0.0008, 0.3357, 0.0143], ["Ga", 0.1667, 0.6673, 0.0567], ["Ga", 0.3324, 0.9998, 0.0568], ["Ga", 0.1662, 0.166, 0.0563], ["Ga", 0.3339, 0.5006, 0.0566], ["Ga", 0.5005, 0.8328, 0.0568], ["Ga", 0.4996, 0.3329, 0.0559], ["Ga", 0.6669, 0.6668, 0.0567], ["Ga", 0.834, 0.9999, 0.0561], ["Ga", 0.6676, 0.1676, 0.0569], ["Ga", 0.8337, 0.5001, 0.057], ["Ga", 0.0, 0.8338, 0.0561], ["Ga", 0.9999, 0.3338, 0.0568], ["N", 0.0, 0.5, 0.0706], ["N", 0.1667, 0.8333, 0.0706], ["N", 0.0, 0.0, 0.0706], ["N", 0.1667, 0.3333, 0.0706], ["N", 0.3333, 0.6667, 0.0706], ["N", 0.3333, 0.1667, 0.0706], ["N", 0.5, 0.5, 0.0706], ["N", 0.6667, 0.8333, 0.0706], ["N", 0.5, 0.0, 0.0706], ["N", 0.6667, 0.3333, 0.0706], ["N", 0.8333, 0.6667, 0.0706], ["N", 0.8333, 0.1667, 0.0706], ["Ga", 0.0, 0.5, 0.1133], ["Ga", 0.1667, 0.8333, 0.1133], ["Ga", 0.0, 0.0, 0.1133], ["Ga", 0.1667, 0.3333, 0.1133], ["Ga", 0.3333, 0.6667, 0.1133], ["Ga", 0.3333, 0.1667, 0.1133], ["Ga", 0.5, 0.5, 0.1133], ["Ga", 0.6667, 0.8333, 0.1133], ["Ga", 0.5, 0.0, 0.1133], ["Ga", 0.6667, 0.3333, 0.1133], ["Ga", 0.8333, 0.6667, 0.1133], ["Ga", 0.8333, 0.1667, 0.1133], ["N", 0.1667, 0.6667, 0.1273], ["N", 0.3333, 1.0, 0.1273], ["N", 0.1667, 0.1667, 0.1273], ["N", 0.3333, 0.5, 0.1273], ["N", 0.5, 0.8333, 0.1273], ["N", 0.5, 0.3333, 0.1273], ["N", 0.6667, 0.6667, 0.1273], ["N", 0.8333, 1.0, 0.1273], ["N", 0.6667, 0.1667, 0.1273], ["N", 0.8333, 0.5, 0.1273], ["N", 0.0, 0.8333, 0.1273], ["N", 1.0, 0.3333, 0.1273], ["Ga", 0.1667, 0.6667, 0.17], ["Ga", 0.3333, 1.0, 0.17], ["Ga", 0.1667, 0.1667, 0.17], ["Ga", 0.3333, 0.5, 0.17], ["Ga", 0.5, 0.8333, 0.17], ["Ga", 0.5, 0.3333, 0.17], ["Ga", 0.6667, 0.6667, 0.17], ["Ga", 0.8333, 1.0, 0.17], ["Ga", 0.6667, 0.1667, 0.17], ["Ga", 0.8333, 0.5, 0.17], ["Ga", 0.0, 0.8333, 0.17], ["Ga", 1.0, 0.3333, 0.17], ["N", 0.0, 0.5, 0.184], ["N", 0.1667, 0.8333, 0.184], ["N", 0.0, 0.0, 0.184], ["N", 0.1667, 0.3333, 0.184], ["N", 0.3333, 0.6667, 0.184], ["N", 0.3333, 0.1667, 0.184], ["N", 0.5, 0.5, 0.184], ["N", 0.6667, 0.8333, 0.184], ["N", 0.5, 0.0, 0.184], ["N", 0.6667, 0.3333, 0.184], ["N", 0.8333, 0.6667, 0.184], ["N", 0.8333, 0.1667, 0.184], ["Ga", 0.0, 0.5, 0.2267], ["Ga", 0.1667, 0.8333, 0.2267], ["Ga", 0.0, 0.0, 0.2267], ["Ga", 0.1667, 0.3333, 0.2267], ["Ga", 0.3333, 0.6667, 0.2267], ["Ga", 0.3333, 0.1667, 0.2267], ["Ga", 0.5, 0.5, 0.2267], ["Ga", 0.6667, 0.8333, 0.2267], ["Ga", 0.5, 0.0, 0.2267], ["Ga", 0.6667, 0.3333, 0.2267], ["Ga", 0.8333, 0.6667, 0.2267], ["Ga", 0.8333, 0.1667, 0.2267], ["N", 0.1667, 0.6667, 0.2407], ["N", 0.3333, 1.0, 0.2407], ["N", 0.1667, 0.1667, 0.2407], ["N", 0.3333, 0.5, 0.2407], ["N", 0.5, 0.8333, 0.2407], ["N", 0.5, 0.3333, 0.2407], ["N", 0.6667, 0.6667, 0.2407], ["N", 0.8333, 1.0, 0.2407], ["N", 0.6667, 0.1667, 0.2407], ["N", 0.8333, 0.5, 0.2407], ["N", 0.0, 0.8333, 0.2407], ["N", 1.0, 0.3333, 0.2407], ["H", 0.3333, 1.0, 0.2629], ["H", 0.1667, 0.1667, 0.2629], ["H", 0.3333, 0.5, 0.2629], ["H", 0.5, 0.8333, 0.2629], ["H", 0.6667, 0.6667, 0.2629], ["H", 0.6667, 0.1667, 0.2629], ["H", 0.8333, 0.5, 0.2629], ["H", 0.0, 0.8333, 0.2629], ["H", 1.0, 0.3333, 0.2629], ["Mg", 0.6612, 0.8239, 0.727], ["O", 0.697, 0.4052, 0.7572], ["O", 0.7215, 0.8841, 0.8014], ["Mg", 0.7694, 0.6397, 0.8796], ["O", 0.2434, 0.8301, 0.7483], ["O", 0.6894, 0.6759, 0.7507], ["O", 0.8236, 0.5191, 0.8584], ["O", 0.5057, 0.9977, 0.6524], ["O", 0.0018, 0.5472, 0.7546], ["Ti", 0.6571, 0.6587, 0.6731], ["O", 0.54, 0.4041, 0.8636], ["O", 0.8511, 0.3535, 0.9146], ["Ti", 0.7116, 0.0053, 0.7745], ["Mg", 0.8434, 0.3639, 0.7436], ["Ti", 0.6303, 0.5002, 0.7401], ["Mg", 0.8122, 0.1804, 0.8876], ["O", 0.4828, 0.8433, 0.8597], ["O", 0.8268, 0.6679, 0.6537], ["O", 0.8515, 0.3344, 0.6994], ["Mg", 0.8358, 0.5012, 0.6773], ["Mg", 0.5095, 0.0185, 0.8815], ["Ti", 0.0561, 0.7112, 0.7408], ["Ti", 0.1746, 0.1765, 0.6757], ["O", 0.0038, 0.0002, 0.9565], ["O", 0.0051, 0.1786, 0.9161], ["O", 0.7003, 0.3456, 0.9604], ["Ti", 0.8367, 0.0053, 0.6757], ["O", 0.332, 0.8412, 0.9184], ["O", 0.3207, 0.1683, 0.6517], ["O", 0.8269, 0.6482, 0.9608], ["O", 0.548, 0.891, 0.7518], ["O", 0.4121, 0.1032, 0.7638], ["O", 0.1663, 0.8349, 0.6535], ["Mg", 0.3574, 0.6657, 0.8826], ["O", 0.5893, 0.0391, 0.8033], ["O", 0.9922, 0.1531, 0.6963], ["O", 0.7155, 0.175, 0.7585], ["Ti", 0.1694, 0.6707, 0.934], ["O", 0.4696, 0.1369, 0.9155], ["Mg", 0.338, 0.5081, 0.7105], ["O", 0.8311, 0.1596, 0.6529], ["O", 0.2928, 0.1223, 0.9588], ["O", 0.5284, 0.5126, 0.6515], ["O", 0.3271, 0.6743, 0.9603], ["O", 0.9867, 0.9999, 0.6512], ["O", 0.8041, 0.0848, 0.8516], ["O", 0.1939, 0.6662, 0.8585], ["Mg", 0.492, 0.3281, 0.9041], ["O", 0.4706, 0.149, 0.7021], ["Ti", 0.5113, 0.538, 0.8444], ["Mg", 0.3279, 0.002, 0.6744], ["O", 0.5216, 0.5485, 0.8048], ["Mg", 0.3553, 0.7525, 0.7687], ["O", 0.1344, 0.3038, 0.6522], ["Ti", 0.3552, 0.0046, 0.9406], ["O", 0.1672, 0.3387, 0.9606], ["O", 0.1889, 0.5405, 0.914], ["O", 0.6598, 0.511, 0.699], ["Ti", 0.8737, 0.2308, 0.8258], ["O", 0.4991, 0.008, 0.9622], ["O", 0.3159, 0.3133, 0.6975], ["O", 0.5025, 0.6698, 0.9151], ["Ti", 0.0073, 0.3475, 0.6792], ["Ti", 0.8248, 0.4891, 0.9346], ["O", 0.2267, 0.3825, 0.7971], ["O", 0.2693, 0.9027, 0.8054], ["Mg", 0.0006, 0.5311, 0.8704], ["O", 0.6605, 0.7009, 0.8563], ["O", 0.6709, 0.8238, 0.6506], ["Ti", 0.1547, 0.1943, 0.9364], ["Mg", 0.8238, 0.8182, 0.7769], ["Ti", 0.2047, 0.9767, 0.7772], ["Mg", 0.3316, 0.088, 0.8297], ["Mg", 0.9995, 0.8349, 0.6748], ["O", 0.6722, 0.8314, 0.9589], ["O", 0.6672, 0.024, 0.9135], ["O", 0.3085, 0.3091, 0.9168], ["O", 0.3262, 0.6909, 0.8087], ["O", 0.1536, 0.4828, 0.6972], ["O", 0.3515, 0.5213, 0.8571], ["Ti", 0.4891, 0.8347, 0.6748], ["Mg", 0.5123, 0.8442, 0.9367], ["O", 0.5149, 0.2462, 0.8179], ["O", 0.439, 0.3973, 0.7492], ["O", 0.0096, 0.3788, 0.8465], ["O", 0.146, 0.0178, 0.6963], ["O", 0.8124, 0.7892, 0.9142], ["Ti", 0.594, 0.1874, 0.7871], ["Mg", 0.452, 0.9932, 0.7322], ["O", 0.0089, 0.6814, 0.7009], ["O", 0.0012, 0.4918, 0.6535], ["O", 0.8305, 0.9687, 0.75], ["O", 0.5081, 0.5269, 0.9601], ["Mg", 0.2056, 0.5062, 0.8289], ["O", 0.1728, 0.0683, 0.8076], ["Mg", 0.1082, 0.1836, 0.7879], ["O", 0.1678, 0.1134, 0.7532], ["Mg", 0.8307, 0.0049, 0.936], ["O", 0.9988, 0.6501, 0.9155], ["O", 0.6806, 0.5088, 0.9156], ["O", 0.3438, 0.9761, 0.8592], ["Mg", 0.0028, 0.0095, 0.728], ["O", 0.6606, 0.2187, 0.87], ["O", 0.8288, 0.8512, 0.6963], ["Mg", 0.169, 0.6705, 0.6762], ["Mg", 0.3375, 0.5077, 0.938], ["Ti", 0.3838, 0.4872, 0.7771], ["O", 0.5256, 0.6849, 0.6965], ["Ti", 0.671, 0.3458, 0.8451], ["Mg", 0.976, 0.8094, 0.9393], ["O", 0.0092, 0.833, 0.763], ["O", 0.6661, 0.3308, 0.6547], ["O", 0.7662, 0.3124, 0.8135], ["O", 0.3536, 0.5888, 0.7504], ["Mg", 0.6674, 0.1687, 0.6774], ["Mg", 0.6746, 0.1724, 0.9401], ["Mg", 0.6656, 0.8819, 0.8419], ["Ti", 0.6491, 0.6681, 0.9344], ["Mg", 0.9989, 0.3421, 0.9392], ["O", 0.3658, 0.8468, 0.6975], ["Mg", 0.4987, 0.3249, 0.6754], ["Mg", 0.3499, 0.2, 0.7322], ["O", 0.1644, 0.8352, 0.9583], ["Ti", 0.3221, 0.8173, 0.8368], ["O", 0.3454, 0.6937, 0.652], ["O", 0.9247, 0.1734, 0.7943], ["O", 0.6688, 0.9788, 0.6939], ["O", 0.8378, 0.1702, 0.9605], ["O", 0.0116, 0.5148, 0.9601]]}, "definitions": "The barrier for holes is the channel's valence edge less the insulator's, and that for electrons is the insulator's conduction edge less the channel's. By our own rule, the glass's valence edge passes over one filled level for every 20 anions, which in oxides usually puts it 0.2 to 0.7 eV under the highest, and with nitrogen can put it further. Its conduction edge passes over up to as many empty levels that are spread over fewer than ten atoms.", "run_times": ["r²SCAN and HSE06 on the channel's crystal (4 atoms): 11 s on 16 vCPUs (Intel Xeon).", "melt, quench and vibrations of the glass with PET-MAD, 6 runs (120 atoms): 4,976 to 8,808 s each on 4 vCPUs (AMD EPYC).", "r²SCAN relaxation of the glass in the DFT code, 6 runs (120 atoms): 245 to 860 s each on 16 vCPUs (AMD EPYC, Intel Xeon).", "levels of the glass in the DFT code, once with HSE06 and twice with dielectric-dependent PBE0, 6 runs (120 atoms): 356 to 1,437 s each on 16 vCPUs (AMD EPYC, Intel Xeon).", "melt and quench of the insulator on the channel with PET-MAD, 10 runs (297 atoms): 1,451 to 3,775 s each on 16 vCPUs (AMD EPYC).", "r²SCAN relaxation of the stack in the DFT code, 10 runs (387 atoms): 356 to 854 s each on 16 vCPUs (Intel Xeon)."]}